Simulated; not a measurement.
{"formula": "GeO2", "space_group": "Pna2_1", "property": "infrared spectrum", "method": {"name": "r²SCAN, from the harmonic vibrations at Γ and the Born charges", "program": "dft", "known_error": "In our tests of r²SCAN on 200 measured infrared and Raman lines of 41 crystals, half of the frequencies were within 1.6% and nine in ten within 7%, soft ones worst, but no intensity was compared with a measurement."}, "notes": ["By symmetry, the optical modes are 9A2, seen in Raman spectra alone; and 8A1 + 8B1 + 8B2, seen in both Raman and infrared spectra.", "Only a few kinds of bond are examined in naming a mode's motion, so it may also stretch others.", "The lines are at their harmonic, transverse frequencies. Stability away from Γ wasn't calculated. Intensities are areas, averaged over directions and for a mole of the formula as it's written. A relative one has the largest as 100, and is null where symmetry forbids the line. Brackets give the direction of the field that is absorbed. Only the main shares of the kinetic energy are given.", "The remaining notes are on the crystal's structure and ground state.", "The gap in r²SCAN is typically 20 to 30% too narrow, by our tests."], "caution": "Some of these results are doubtful; see the notes after them.", "values": {"infrared_active_lines": 24, "strongest_line_cm-1": 839, "its_intensity_km_per_mol": 420, "total_intensity_km_per_mol": 1751, "highest_polar_longitudinal_frequency_cm-1": 965, "lines": [{"frequency_cm-1": 88, "symmetry": "A2", "relative_intensity": null, "raman_active": true, "kinetic_energy": "Ge 72%, O 28%"}, {"frequency_cm-1": 98, "symmetry": "A1 (∥ c)", "relative_intensity": 0, "raman_active": true, "kinetic_energy": "Ge 69%, O 31%"}, {"frequency_cm-1": 111, "symmetry": "A2", "relative_intensity": null, "raman_active": true, "kinetic_energy": "O 96%"}, {"frequency_cm-1": 135, "symmetry": "B1 (∥ a)", "relative_intensity": 1, "raman_active": true, "kinetic_energy": "O 65%, Ge 35%"}, {"frequency_cm-1": 178, "symmetry": "B2 (∥ b)", "relative_intensity": 0, "raman_active": true, "kinetic_energy": "O 75%, Ge 25%"}, {"frequency_cm-1": 181, "symmetry": "A2", "relative_intensity": null, "raman_active": true, "kinetic_energy": "Ge 69%, O 31%"}, {"frequency_cm-1": 189, "symmetry": "A1 (∥ c)", "relative_intensity": 1, "raman_active": true, "kinetic_energy": "O 97%"}, {"frequency_cm-1": 209, "symmetry": "B1 (∥ a)", "relative_intensity": 0, "raman_active": true, "kinetic_energy": "O 67%, Ge 33%"}, {"frequency_cm-1": 222, "symmetry": "A1 (∥ c)", "relative_intensity": 2, "raman_active": true, "kinetic_energy": "O 65%, Ge 35%"}, {"frequency_cm-1": 245, "symmetry": "B2 (∥ b)", "relative_intensity": 6, "raman_active": true, "kinetic_energy": "O 93%"}, {"frequency_cm-1": 265, "symmetry": "B1 (∥ a)", "relative_intensity": 15, "raman_active": true, "kinetic_energy": "O 58%, Ge 42%"}, {"frequency_cm-1": 283, "symmetry": "A2", "relative_intensity": null, "raman_active": true, "kinetic_energy": "O 92%"}, {"frequency_cm-1": 288, "symmetry": "A1 (∥ c)", "relative_intensity": 19, "raman_active": true, "kinetic_energy": "Ge 57%, O 43%"}, {"frequency_cm-1": 290, "symmetry": "B2 (∥ b)", "relative_intensity": 4, "raman_active": true, "kinetic_energy": "Ge 77%, O 23%"}, {"frequency_cm-1": 316, "symmetry": "B1 (∥ a)", "relative_intensity": 13, "raman_active": true, "kinetic_energy": "O 59%, Ge 41%"}, {"frequency_cm-1": 318, "symmetry": "A2", "relative_intensity": null, "raman_active": true, "kinetic_energy": "Ge 67%, O 33%"}, {"frequency_cm-1": 332, "symmetry": "B2 (∥ b)", "relative_intensity": 1, "raman_active": true, "kinetic_energy": "O 59%, Ge 41%"}, {"frequency_cm-1": 424, "symmetry": "A1 (∥ c)", "relative_intensity": 1, "raman_active": true, "kinetic_energy": "O 98%"}, {"frequency_cm-1": 471, "symmetry": "A2", "relative_intensity": null, "raman_active": true, "kinetic_energy": "O 71%, Ge 29%"}, {"frequency_cm-1": 508, "symmetry": "B1 (∥ a)", "relative_intensity": 9, "raman_active": true, "kinetic_energy": "O 73%, Ge 27%"}, {"frequency_cm-1": 551, "symmetry": "B2 (∥ b)", "relative_intensity": 5, "raman_active": true, "kinetic_energy": "O 69%, Ge 31%"}, {"frequency_cm-1": 553, "symmetry": "A1 (∥ c)", "relative_intensity": 24, "raman_active": true, "kinetic_energy": "O 56%, Ge 44%"}, {"frequency_cm-1": 566, "symmetry": "B2 (∥ b)", "relative_intensity": 32, "raman_active": true, "kinetic_energy": "O 62%, Ge 38%"}, {"frequency_cm-1": 581, "symmetry": "A2", "relative_intensity": null, "raman_active": true, "kinetic_energy": "O 67%, Ge 33%"}, {"frequency_cm-1": 581, "symmetry": "B1 (∥ a)", "relative_intensity": 0, "raman_active": true, "kinetic_energy": "O 67%, Ge 33%"}, {"frequency_cm-1": 835, "symmetry": "A1 (∥ c)", "relative_intensity": 14, "raman_active": true, "kinetic_energy": "O 89%", "motion": "stretches Ge–O"}, {"frequency_cm-1": 839, "symmetry": "B1 (∥ a)", "relative_intensity": 100, "raman_active": true, "kinetic_energy": "O 89%", "motion": "stretches Ge–O"}, {"frequency_cm-1": 853, "symmetry": "A2", "relative_intensity": null, "raman_active": true, "kinetic_energy": "O 90%", "motion": "stretches Ge–O"}, {"frequency_cm-1": 860, "symmetry": "A1 (∥ c)", "relative_intensity": 78, "raman_active": true, "kinetic_energy": "O 90%", "motion": "stretches Ge–O"}, {"frequency_cm-1": 861, "symmetry": "B2 (∥ b)", "relative_intensity": 85, "raman_active": true, "kinetic_energy": "O 89%", "motion": "stretches Ge–O"}, {"frequency_cm-1": 937, "symmetry": "B2 (∥ b)", "relative_intensity": 0, "raman_active": true, "kinetic_energy": "O 100%", "motion": "stretches Ge–O"}, {"frequency_cm-1": 941, "symmetry": "A2", "relative_intensity": null, "raman_active": true, "kinetic_energy": "O 91%", "motion": "stretches Ge–O"}, {"frequency_cm-1": 951, "symmetry": "B1 (∥ a)", "relative_intensity": 3, "raman_active": true, "kinetic_energy": "O 91%", "motion": "stretches Ge–O"}]}, "structure": {"cell": {"a": 5.147, "b": 7.116, "c": 5.051}, "sites": [["Ge", "4a", 0.0668, 0.1247, 0], ["O", "4a", 0.0287, 0.08, 0.3379], ["O", "4a", 0.1111, 0.674, 0.4196]], "relaxed_in": "r²SCAN", "starting_structure": "a calculated one from the Alexandria database"}, "ground_state": {"method": "r²SCAN", "program": "dft", "energy_above_hull_meV_per_atom": 73, "magnetic_order": "none"}, "notes_on_the_results": {"notes": ["The second strongest line, at 861 cm⁻¹, is 85% as strong as the strongest, so a small error could make them change places.", "The Born charges, as means over directions and each element's atoms, are 3.35 for Ge and −1.68 for O. A line's dipole needn't follow from the mean Born charges, since their principal values run from −2.88 to −1.03 for O.", "The remaining notes are on the crystal's structure and ground state.", "The crystal lies 73 meV per atom above another structure of this formula, one from the Materials Project in space group P4_2/mnm."]}, "run_times": {"this_property": ["r²SCAN DFPT Γ-point phonons, permittivity and Born charges with their ground state (12 atoms, 72 k-points, further k-points of its own for the field's response): 45 s on 16 vCPUs (Intel Xeon)."]}}